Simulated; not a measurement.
{"material": "amorphous Hf₃₁Y₂₆Al₂₄La₁₉ oxide", "family": "amorphous high-κ oxides", "design": {"base": "Hf", "second": "La", "second_percent": 19, "third": "Al", "third_percent": 24, "fourth": "Y", "fourth_percent": 26, "nitrogen": 0}, "nominal_atomic_percent": {"Al": 9.04, "Hf": 11.68, "La": 7.16, "O": 62.34, "Y": 9.79}, "method": "One cell of this glass, which learned potentials quenched from the melt and DFT then relaxed. One cell's values scatter about the glass's. Springs kept the hot anions from pairing. So fast a quench leaves more disorder than a real glass has, and the composition may really crystallise or unmix. VASP then calculated the cells in r²SCAN+rVV10 at one k-point, without spin. A cell counts as relaxed if no force is over 0.15 eV/Å. A learned potential proposes how the ions follow a strain or a field, and directions in which it slides are pinned. That can leave one cell's modulus a fifth too high. The moduli are Voigt's averages, an upper bound. Neighbours are counted within 1.32 times the cation's usual distance to its three nearest anions, and their means are over the cations. The mean bond length averages each kind of bond's median. The formation energy is from the elements' crystals and molecules, whose runs had their own cutoff and k-meshes, with no correction. The electrons' responses are plain r²SCAN's. The spectrum is of independent electrons on a finer mesh, with the empty bands raised by HSE06's shift. Tauc's line is fitted where α is 30,000 to 200,000 per cm, and no gap is given where it ends well below the cells' lowest transitions. The index is at 633 nm, from ε∞ in a finite field, with that spectrum's dispersion.", "check_against_measurements": {"summary": "Against measurements on dense films and bulk glasses of oxides and oxynitrides, this method's mean error, and its root-mean-square error in a change, were: density 1% low and 5% (45 cases); Young's modulus 18% low and 21% (29 cases); index 1% high and 3% (34 cases); dielectric constant κ 3% low and 37% (76 cases); Tauc gap 13% low and 23% (31 cases, and 1 with no value). Over amorphous materials of all sorts, they were 1% high and 2% for 50 bond lengths, and 1% high and 13% for 53 coordination numbers. No formation energy or thermal conductivity was compared.", "properties": {"density": {"bar": "met", "least_change_taken_as_resolved": "12%"}, "Young's modulus": {"bar": "missed, with an error in a change of 21% (23% among films), against a bar of 11% and 64% for predicting no change", "least_change_taken_as_resolved": "26%"}, "refractive index": {"bar": "missed, with an error in a change of 4.1% among films, against a bar of 3.5% and 19% for predicting no change", "least_change_taken_as_resolved": "7%"}, "dielectric constant κ": {"bar": "missed, with an error in a change of 37% (45% among films), against a bar of 15% and 90% for predicting no change", "least_change_taken_as_resolved": "57%"}, "Tauc gap": {"bar": "missed, with an error in a change of 23%, against a bar of 9% and 39% for predicting no change", "least_change_taken_as_resolved": "26%"}, "mean bond length": {"bar": "missed, with an error in a change of 2.7% among films, against a bar of 2% and 22% for predicting no change", "least_change_taken_as_resolved": "4%"}, "mean coordination number": {"bar": "missed, with an error in a change of 13% (15% among films), against a bar of 10% and 69% for predicting no change", "least_change_taken_as_resolved": "17%"}}}, "atoms_in_the_cell": {"Al": 9, "Hf": 11, "La": 7, "O": 61, "Y": 10}, "density_g_per_cm3": 6.485, "youngs_modulus_gpa": 117.268, "mean_coordination": 5.973, "mean_bond_length_angstrom": 2.199, "formation_energy_ev_per_atom": -3.675, "static_dielectric_constant": 18.354, "refractive_index": 1.984, "tauc_gap_ev": 5.649, "bulk_modulus_gpa": 103.798, "shear_modulus_gpa": 44.7, "electronic_dielectric_constant": 3.834, "hse06_gap_between_levels_at_gamma_ev": 5.278, "failures": [], "structure_from_the_learned_potential": {"cubic_cell_side_angstrom": 10.932, "positions_angstrom": {"Al": [[1.307, 4.459, 10.482], [7.952, 2.312, 6.675], [4.572, 4.088, 10.527], [2.024, 6.344, 8.271], [9.477, 10.634, 6.54], [10.866, 8.642, 8.75], [10.016, 7.099, 6.401], [6.031, 9.829, 1.32], [1.35, 10.205, 0.002]], "Hf": [[8.562, 3.545, 1.606], [5.332, 3.646, 6.612], [9.153, 9.855, 0.688], [2.629, 1.897, 8.462], [1.807, 6.847, 4.362], [5.512, 7.333, 5.589], [6.147, 10.774, 6.132], [8.384, 8.735, 3.812], [4.508, 9.86, 9.354], [5.423, 6.252, 8.644], [0.776, 4.223, 6.768]], "La": [[3.338, 1.453, 0.88], [2.133, 9.482, 6.595], [3.232, 7.31, 0.617], [9.044, 4.906, 9.196], [6.672, 1.743, 9.704], [1.061, 3.842, 2.775], [10.286, 1.579, 9.71]], "O": [[4.769, 9.829, 7.369], [8.079, 1.726, 2.384], [10.704, 10.068, 7.688], [4.992, 3.163, 4.701], [1.612, 0.755, 9.938], [8.392, 8.12, 0.029], [5.299, 2.764, 0.518], [8.275, 6.995, 2.762], [4.245, 0.991, 9.391], [1.999, 5.783, 6.587], [7.369, 1.143, 5.038], [4.943, 5.627, 6.729], [2.056, 8.142, 2.875], [8.654, 7.36, 5.319], [0.197, 3.335, 0.332], [3.292, 2.716, 2.782], [9.531, 1.479, 6.36], [5.421, 4.117, 8.939], [7.384, 3.854, 5.953], [2.868, 3.545, 10.276], [3.446, 3.06, 6.997], [7.609, 9.849, 2.113], [8.451, 2.856, 8.283], [6.433, 9.075, 4.775], [10.019, 5.297, 6.524], [6.978, 4.422, 2.379], [0.071, 8.915, 10.501], [5.206, 8.32, 1.733], [9.034, 5.397, 0.682], [9.567, 3.757, 3.396], [2.835, 9.314, 10.191], [1.462, 7.965, 8.299], [8.419, 2.872, 10.705], [4.754, 0.382, 4.769], [4.84, 5.491, 0.693], [2.334, 10.344, 1.536], [1.251, 3.372, 5.114], [10.787, 0.104, 0.878], [9.612, 10.19, 4.767], [6.236, 1.736, 7.232], [0.778, 5.267, 8.966], [2.261, 10.513, 4.493], [5.056, 0.13, 2.104], [0.802, 2.802, 8.213], [0.549, 1.476, 3.355], [8.596, 10.786, 9.946], [3.649, 7.973, 5.133], [6.472, 7.5, 7.355], [2.896, 5.47, 3.427], [6.028, 6.052, 4.241], [2.324, 0.738, 6.947], [7.864, 10.162, 7.158], [0.491, 7.878, 5.638], [10.006, 8.888, 2.421], [3.456, 6.213, 9.25], [9.575, 7.585, 8.116], [6.064, 10.351, 10.565], [0.196, 6.035, 3.465], [7.184, 6.112, 9.634], [1.366, 5.803, 0.72], [5.378, 8.04, 9.699]], "Y": [[3.894, 9.569, 3.401], [4.739, 4.579, 2.97], [2.849, 1.779, 4.972], [0.698, 10.274, 3.013], [8.211, 5.32, 4.412], [7.627, 8.623, 8.897], [6.088, 1.633, 3.357], [9.486, 1.613, 4.115], [7.001, 6.555, 0.964], [10.41, 6.867, 1.588]]}}, "structure_relaxed_by_dft": {"cubic_cell_side_angstrom": 10.89, "positions_angstrom": {"Al": [[1.299, 4.437, 10.435], [7.906, 2.295, 6.622], [4.559, 4.068, 10.489], [2.018, 6.315, 8.221], [9.441, 10.591, 6.53], [10.824, 8.6, 8.738], [9.959, 7.072, 6.381], [6.009, 9.787, 1.302], [1.343, 10.158, 0.002]], "Hf": [[8.562, 3.518, 1.587], [5.303, 3.639, 6.596], [9.115, 9.828, 0.703], [2.623, 1.911, 8.44], [1.786, 6.813, 4.369], [5.499, 7.309, 5.567], [6.115, 10.737, 6.098], [8.347, 8.714, 3.806], [4.485, 9.823, 9.312], [5.399, 6.236, 8.615], [0.773, 4.196, 6.743]], "La": [[3.322, 1.437, 0.88], [2.125, 9.451, 6.569], [3.21, 7.293, 0.631], [9.01, 4.882, 9.139], [6.648, 1.727, 9.661], [1.066, 3.843, 2.746], [10.242, 1.551, 9.65]], "O": [[4.744, 9.791, 7.332], [8.09, 1.692, 2.369], [10.656, 10.039, 7.699], [4.963, 3.142, 4.688], [1.613, 0.747, 9.896], [8.362, 8.082, 0.053], [5.294, 2.75, 0.526], [8.244, 6.973, 2.752], [4.23, 0.988, 9.36], [1.986, 5.77, 6.529], [7.359, 1.164, 5.034], [4.921, 5.618, 6.696], [2.045, 8.105, 2.868], [8.59, 7.342, 5.315], [0.186, 3.321, 0.34], [3.279, 2.721, 2.754], [9.511, 1.474, 6.358], [5.4, 4.09, 8.898], [7.343, 3.848, 5.915], [2.857, 3.522, 10.231], [3.401, 3.088, 6.969], [7.569, 9.823, 2.118], [8.401, 2.842, 8.233], [6.398, 9.055, 4.737], [9.975, 5.272, 6.494], [6.97, 4.37, 2.384], [0.074, 8.85, 10.495], [5.187, 8.281, 1.724], [9.008, 5.368, 0.676], [9.555, 3.744, 3.374], [2.81, 9.279, 10.133], [1.454, 7.929, 8.263], [8.402, 2.845, 10.646], [4.743, 0.388, 4.729], [4.823, 5.471, 0.683], [2.337, 10.278, 1.525], [1.211, 3.333, 5.09], [10.752, 0.105, 0.86], [9.578, 10.152, 4.761], [6.184, 1.728, 7.2], [0.776, 5.238, 8.915], [2.263, 10.478, 4.483], [5.04, 0.133, 2.079], [0.789, 2.79, 8.194], [0.574, 1.467, 3.309], [8.564, 10.729, 9.896], [3.629, 7.945, 5.132], [6.44, 7.494, 7.338], [2.877, 5.45, 3.419], [6.002, 6.039, 4.2], [2.33, 0.74, 6.928], [7.824, 10.129, 7.133], [0.466, 7.865, 5.62], [9.96, 8.862, 2.423], [3.435, 6.177, 9.212], [9.535, 7.549, 8.097], [6.057, 10.299, 10.506], [0.169, 6.018, 3.471], [7.158, 6.087, 9.599], [1.36, 5.779, 0.716], [5.341, 8.006, 9.679]], "Y": [[3.896, 9.521, 3.395], [4.726, 4.567, 2.968], [2.839, 1.772, 4.946], [0.706, 10.218, 3.012], [8.193, 5.301, 4.379], [7.594, 8.604, 8.888], [6.086, 1.637, 3.322], [9.492, 1.625, 4.116], [6.97, 6.519, 0.973], [10.362, 6.855, 1.574]]}}, "run_times": ["melt and quench on the learned potential PET-MAD-S 1.6 (with VASP's single points, to correct its pressure), 6 runs (98 to 101 atoms): 7,845 to 11,096 s each on 4 vCPUs (AMD EPYC, Intel Xeon).", "r²SCAN+rVV10 relaxation in VASP, 6 runs (98 to 101 atoms): 435 to 1,656 s each on 16 vCPUs (AMD EPYC, Intel Xeon).", "r²SCAN response to a field in VASP, 4 runs (98 to 101 atoms): 2,580 to 3,026 s each on 16 vCPUs (AMD EPYC).", "r²SCAN+rVV10 force constants in VASP, 4 runs (98 to 101 atoms): 740 to 1,768 s each on 16 vCPUs (AMD EPYC, Intel Xeon).", "r²SCAN+rVV10 elastic constants in VASP, 6 runs (98 to 101 atoms): 990 to 2,088 s each on 16 vCPUs (AMD EPYC, Intel Xeon).", "HSE06 levels in VASP, 4 runs (98 to 101 atoms): 314 to 456 s each on 16 vCPUs (AMD EPYC, Intel Xeon).", "r²SCAN optical spectrum in VASP, 4 runs (98 to 101 atoms): 1,057 to 1,265 s each on 16 vCPUs (AMD EPYC, Intel Xeon)."]}